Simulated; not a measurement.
{"formula": "Sc2MnCo3", "space_group": "P6_3/mmc", "property": "magnetocrystalline anisotropy and orbital moments", "method": {"name": "r²SCAN with spin–orbit coupling, in the projected form, by second variation, summed by tetrahedra, without the spins' canting", "program": "dft", "known_error": "On 20 ferromagnetic metals in our tests, given their measured structures and orders, it had the measured easy direction for 16 and the anisotropy constant within a factor of two for 10, but another order can reverse its sign. r²SCAN has no unique form for spins that can tilt. On 60 random magnets with small cells, in the DFT code but with smearing, older PAW data and coarser k-meshes, the spin–orbit part in its multicollinear form, which we trust less, differed from the projected form's by a median of 21%, and had the other sign for 6."}, "notes": ["The anisotropy field is 2K/M, the magnetic hardness is √(K/μ₀M²), and the bound on the energy product is for a coercivity as large as that field.", "The anisotropy is for 0 K, and includes the dipolar energy. We haven't tested the orbital moments against measurements.", "The remaining notes are on the crystal's structure and ground state.", "r²SCAN puts the magnetic metals Cr, Fe and Co too low in energy beside many of their compounds, so one that has been made can seem unstable, most of all where that element is among its competing phases.", "r²SCAN can give a metal moments that are too large, or that the real one lacks, and can choose the wrong order."], "caution": "Some of these results are doubtful; see the notes after them.", "values": {"anisotropy_constant_MJ_per_m3": 0.29, "anisotropy_energy_meV_per_magnetic_atom": 0.039, "easy_axis": "c", "direction_is_clear_of_the_k_point_error": true, "anisotropy_field_T": 0.83, "magnetic_hardness_parameter": 0.69, "bound_on_the_energy_product_kJ_per_m3": 152, "spin_magnetisation_T": 0.87, "orbital_moments_μB": {"spins along c": {"Sc": -0.009, "Mn": 0.004, "Co": 0.078}, "spins along a": {"Sc": -0.011, "Mn": 0.019, "Co": 0.073}}}, "structure": {"cell": {"a": 4.933, "c": 8.185}, "sites": [["Sc", "4f", "1/3", "2/3", 0.0639], ["Mn", "2a", 0, 0, 0], ["Co", "6h", 0.8298, 0.6596, 0.25]], "relaxed_in": "r²SCAN", "starting_structure": "a calculated one from the Open Quantum Materials Database"}, "ground_state": {"method": "r²SCAN", "program": "dft", "energy_above_hull_meV_per_atom": 29, "magnetic_order": "ferromagnetic"}, "notes_on_the_results": {"notes": ["Spin–orbit coupling is added to the collinear state by second variation. In r²SCAN the spin moments within atomic spheres are Sc −0.47, Mn 3.17, Co 1.76 μB. The magnetic atoms are taken to be those of Mn and Co.", "The easy axis is c. Spins at right angles to it, along a, cost 0.0390 meV per magnetic atom more, so K = 0.290 MJ/m³, to within about 0.026 from the k-points and how they are summed.", "In meV per magnetic atom, the energy along a less that along c is made of +0.0182 from spin–orbit coupling in second variation with smearing, −0.0010 from removing the smearing and +0.0218 from the dipolar fields between the atoms (without a sample's shape). Half the change in each element's spin–orbit energy is Sc −0.0015, Mn −0.0571, Co +0.0771. That splits what two elements cause together equally between them, and would add up to the first part if second order were exact.", "Orbital moments are means over a site's atoms, projected on orthogonalised (Löwdin) atomic orbitals, in second variation, and positive where parallel to the atom's spin.", "The elements' parts nearly cancel, so second variation may be far off a self-consistent result.", "The dipolar part is summed over the spin density of the run without spin–orbit coupling. It leaves out each atom's field on itself, taking an atom to be all the points that lie nearest to it. With touching spheres as the atoms, it would be +0.0212 meV per magnetic atom, in place of +0.0218.", "In its projected form, r²SCAN sees the spin density only along the direction that is being tested, so a tilt of the spins away from that direction has no exchange field. Symmetry lets the spins cant when they lie along some of these directions. The projected form leaves out the energy of that canting, which can exceed the whole anisotropy, and reverse its sign.", "The finest k-mesh has 2,560 points. The directions' energies are summed on it by tetrahedra, which have no smearing but converge more slowly with the k-mesh. The density, the spin and orbital moments and the elements' shares have a Gaussian smearing of 0.1 eV. The PAW data and the cutoff, of 561 eV, are the defaults of the DFT code.", "The remaining notes are on the crystal's structure and ground state.", "The crystal lies 29 meV per atom above another structure of this formula, one from our own calculations in space group C2/c."]}, "run_times": {"this_property": ["r²SCAN single point (12 atoms, 320 k-points, spin-polarised): 24 s on 4 vCPUs (Intel Xeon).", "NumPy and SciPy, dipolar sum over the spin density: 6 s on 4 vCPUs (Intel Xeon).", "r²SCAN single point with force-theorem magnetic anisotropy, continued from the converged state (12 atoms, 320 k-points, 2,560-point k-mesh for the non-self-consistent bands, spin-polarised): 4.5 min on 4 vCPUs (Intel Xeon).", "Together these used 20 vCPU-minutes."]}}